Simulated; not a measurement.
{"formula": "Ca2ScAu4Ga3", "space_group": "P-4m2", "property": "plasma frequency and Fermi velocity", "method": {"name": "r²SCAN", "program": "The DFT code and BoltzTraP2 26.3.1", "known_error": "In our tests on 28 metals, its plasma frequencies missed the measured ones by 13% in the median and were mostly too high, most of all in the magnets Fe and FeSn, at 1.7 and 2.6 times the measured."}, "notes": ["BoltzTraP2 interpolated the bands from 616 irreducible k-points. The sums over the Fermi surface are at 300 K, without spin–orbit coupling. The plasma frequency is Drude's, unscreened. All electrons are taken to have one mean free path λ, which isn't calculated. Correlations that make electrons heavier are left out."], "structure": {"cell": {"a": 4.345, "c": 11.13}, "sites": [["Ca", "2g", 0, 0.5, 0.2689], ["Sc", "1a", 0, 0, 0], ["Au", "1c", 0.5, 0.5, 0.5], ["Au", "1d", 0, 0, 0.5], ["Au", "2g", 0, 0.5, 0.8513], ["Ga", "1b", 0.5, 0.5, 0], ["Ga", "2g", 0, 0.5, 0.6274]], "relaxed_in": "r²SCAN", "starting_structure": "a calculated one from the Alexandria database"}, "values": {"plasma_frequency_eV": 4.01, "rms_fermi_velocity_1e5_m_per_s": 5.15, "resistivity_times_mean_free_path_1e-16_ohm_m2": 16.9, "lowest_plasma_frequency_eV": 3.0, "highest_plasma_frequency_eV": 4.43, "resistivity_times_mean_free_path_along_best_axis_1e-16_ohm_m2": 14.0, "resistivity_times_mean_free_path_along_worst_axis_1e-16_ohm_m2": 28.8}, "ground_state": {"method": "r²SCAN", "program": "dft", "energy_above_hull_meV_per_atom": 99, "magnetic_order": "none"}, "notes_on_the_results": {"notes": ["The plasma frequency is 4.43 eV in the ab plane and 3.00 along c, with a root mean square of 4.01. On their own k-mesh, these sums have 0.49 states per eV and atom at the Fermi level.", "The resistivity times λ is 14.0 × 10⁻¹⁶ Ω m² in the ab plane and 28.8 along c, with a harmonic mean of 16.9."]}, "run_times": {"this_property": ["r²SCAN single point with band energies (10 atoms, 256 k-points, bands at 50 k-points): 38 s on 4 vCPUs (Intel Xeon).", "r²SCAN single point with band energies, 6 runs (10 atoms, 256 k-points): from 10 s (bands at 105 k-points) to 92 s (bands at 320 k-points) on 16 vCPUs, summing to 3.3 min.", "BoltzTraP2, band interpolation and Boltzmann transport, 4 runs (10 atoms, 8 bands): from 3 s (50 irreducible k-points) to 9 s (616 irreducible k-points) on 4 vCPUs (AMD EPYC), summing to 21 s.", "Together these used 56 vCPU-minutes."]}}